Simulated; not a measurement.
{"formula": "PtSe2", "space_group": "Pbca", "property": "relaxed structure and formation energy", "method": {"name": "r²SCAN+rVV10", "program": "our DFT code", "known_error": "On layered crystals in our tests, it missed measured formation enthalpies by 0.08 eV per atom and volumes by 1.9% on average. Its competing phases and elements may have used one too. Put on one zero, their energies agreed within 0.13 meV per atom in nine of ten, but about one magnetic run in fifty ended in another state."}, "notes": ["A learned potential took the relaxation's first steps, and DFT finished it. No distortion of lower symmetry was looked for, except any that an order of spins or orbitals brings, so the crystal may be unstable against one.", "The values with spin–orbit coupling rest on a further run, with no atom moved. All the others leave it out. In our tests on six compounds, our DFT code and VASP differed by 0.01 eV per atom on average in the coupling's effect on the formation energy.", "The hull is built from a list of measured and predicted phases of these elements, in the same method. Most of those were relaxed by a learned potential and then loosely by DFT, which in a few left the potential's cell as it was.", "In our tests the cohesive energies of 22 transition metals missed by 0.4 eV per atom on average, and a compound carries its elements' errors in proportion.", "The formation energy is relative to fcc Pt and trigonal Se."], "caution": "Some of these results are doubtful; see the notes after them.", "structure": {"cell": {"a": 5.708, "b": 5.856, "c": 8.227}, "sites": [["Pt", "4a", 0, 0, 0], ["Se", "8c", 0.1124, 0.1207, 0.4099]], "relaxed_in": "r²SCAN+rVV10", "before_relaxation": {"source": "a calculated one from the Alexandria database", "space_group": "Pbca", "cell": {"a": 5.754, "b": 5.913, "c": 9.172}, "sites": [["Pt", "4a", 0, 0, 0], ["Se", "8c", 0.1127, 0.1214, 0.4181]]}}, "values": {"formation_energy_eV_per_atom": -0.31, "energy_above_hull_meV_per_atom": 133, "cohesive_energy_eV_per_atom": 4.15, "band_gap_eV": 0.98, "gap_is_direct": false, "least_direct_gap_eV": 1.14, "density_g_per_cm3": 8.53, "volume_Å3_per_atom": 22.92, "magnetic_order": "none", "formation_energy_with_spin_orbit_eV_per_atom": -0.284, "band_gap_with_spin_orbit_eV": 0.94, "least_direct_gap_with_spin_orbit_eV": 1.07, "dimensions_of_bonding": 2, "is_polar": false, "nearest_neighbours_Å": {"Se–Se": 2.42, "Pt–Se": 2.43}, "neighbours": {"Pt": "4 Se (2 at 2.43 and 2 at 2.44 Å) [PtSe₄ square, angles 86 to 94°]", "Se": "1 Se at 2.42 Å and 2 Pt at 2.43 and 2.44 Å"}, "lowest_mixture_of_other_formulas": [{"formula": "Pt2Se3", "space_group": "R-3m", "share_of_atoms": 0.833, "formation_energy_eV_per_atom": -0.404, "structure_is_by_analogy": true}, {"formula": "Se", "share_of_atoms": 0.167}], "energy_above_that_mixture_meV_per_atom": 27}, "measured": ["Measured on PtSe2 (1T, P-3m1): band gap 0.62 eV (film, bilayer, scanning tunneling spectroscopy).", "Measured on PtSe2 (P-3m1): density 9.53 g/cm³.", "Measured on PtSe2 (P-3m1): volume 20.18 Å³/atom (diffraction)."], "notes_on_the_results": {"notes": ["Through its 4 Se, Pt shares corners with 4 Pt (Pt–Se–Pt 114°).", "The strongest bonds, judged by their lengths, form layers, and the shortest contact between those is Pt–Se at 3.50 Å.", "The crystal lies 133 meV per atom above another structure of this formula, a measured one (COD 1539198) in space group P-3m1. That structure has a formation energy of −0.443 eV per atom and 21.1 Å³ per atom, and is listed with 3 atoms in its primitive cell. On its own mesh of k-points, that structure's gap is zero in r²SCAN+rVV10.", "The relaxed crystal is itself among the listed phases, one built by analogy with a form of PdSe₂.", "No moments survive from a start with parallel spins.", "The band gap is indirect, from Γ to a point near k = (0.27, 0.41, 0). The least direct gap lies at Γ. Here k is in the reciprocal axes of the conventional cell.", "At its size, the gap in r²SCAN+rVV10 is typically 20 to 40% too narrow, by our tests, and can be under half the real one."]}, "run_times": {"relaxation_and_ground_state": ["The learned potential PET-MAD, first guess at the structure, which DFT may not use (12 atoms): 13 s on 4 vCPUs (AMD EPYC).", "Our DFT code, r²SCAN+rVV10 single point, 2 runs (12 atoms): 9 s (24 k-points) and 20 s (36 k-points, spin-polarised) on 4 vCPUs (AMD EPYC).", "Our DFT code, r²SCAN+rVV10 relaxation (12 atoms, 36 k-points, 7 steps): 17 s on 4 vCPUs (AMD EPYC).", "Our DFT code, r²SCAN+rVV10 relaxation (12 atoms, 150 k-points, 2 steps): 10 s on 16 vCPUs (AMD EPYC).", "Our DFT code, r²SCAN+rVV10 single point with band energies (12 atoms, 36 k-points, bands at 72 k-points): 10 s on 16 vCPUs (AMD EPYC).", "Our DFT code, r²SCAN+rVV10 single point with band energies, 2 runs (12 atoms, 36 k-points): 13 s (bands at 10 k-points) and 15 s (bands at 20 k-points) on 4 vCPUs (AMD EPYC).", "Our DFT code, r²SCAN+rVV10+SOC single point with band energies (12 atoms, 24 k-points, bands at 14 k-points): 12 s on 16 vCPUs (AMD EPYC).", "Together these used 14 vCPU-minutes."]}}